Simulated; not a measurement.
{"material": "amorphous Sb₄₁Te₃₂Se₂₇", "family": "selector and phase-change alloys", "design": {"base": "Sb", "second": "Te", "second_percent": 32, "third": "Se", "third_percent": 27, "fourth": null, "fourth_percent": 0}, "nominal_atomic_percent": {"Sb": 41.0, "Se": 27.0, "Te": 32.0}, "method": "One cell of this glass, which learned potentials quenched from the melt and DFT then relaxed. One cell's values scatter about the glass's. The melts were cooled under a load, which was chosen to bring six trial glasses near their measured densities. So fast a quench leaves more disorder than a real glass has, and the composition may really crystallise or unmix. VASP then calculated the cells in r²SCAN+rVV10 at one k-point, without spin. A cell counts as relaxed if no force is over 0.15 eV/Å. A learned potential proposes how the ions follow a strain or a field, and directions in which it slides are pinned. That can leave one cell's modulus a fifth too high. The moduli are Voigt's averages, an upper bound. Neighbours are counted within 0.4 Å of the sum of their covalent radii but not across four-membered rings, and their means are over the atoms. The mean bond length averages each kind of bond's median. The formation energy is from the elements' crystals and molecules, whose runs had their own cutoff and k-meshes, with no correction. The electrons' responses are plain r²SCAN's. The spectrum is of independent electrons on a finer mesh, with the empty bands raised by HSE06's shift. Tauc's line is fitted where α is 100,000 to 400,000 per cm. The index is at 1550 nm, from that spectrum alone. The index leaves out the defects' absorption, below the Tauc gap or under 0.25 eV in r²SCAN. A nearly gapless cell's index can be a fifth from the others'.", "check_against_measurements": {"summary": "Against measurements on chalcogenide films and glasses, this method's mean error, and its root-mean-square error in a change, were: density 3% low and 4% (32 cases, and 1 with no value); Young's modulus 14% low and 20% (32 cases); index 7% high and 11% (18 cases); dielectric constant κ 4% high and 24% (8 cases, and 2 with no value); Tauc gap 22% low and 29% (27 cases). Over amorphous materials of all sorts, they were 1% high and 2% for 50 bond lengths, and 1% high and 13% for 53 coordination numbers. Between like materials the Tauc gap did no better than predicting no change. There were too few cases to judge dielectric constant κ. No formation energy or thermal conductivity was compared.", "properties": {"density": {"bar": "met", "least_change_taken_as_resolved": "10%"}, "Young's modulus": {"bar": "missed, with an error in a change of 20%, against a bar of 13% and 44% for predicting no change", "least_change_taken_as_resolved": "22%"}, "refractive index": {"bar": "missed, with an error in a change of 11%, against a bar of 3.5% and 22% for predicting no change", "least_change_taken_as_resolved": "13%"}, "mean bond length": {"bar": "missed, with an error in a change of 2.7% among films, against a bar of 2% and 22% for predicting no change", "least_change_taken_as_resolved": "4%"}, "mean coordination number": {"bar": "missed, with an error in a change of 13% (15% among films), against a bar of 10% and 69% for predicting no change", "least_change_taken_as_resolved": "17%"}}, "failed": {"Tauc gap, between like materials": "an error in a change of 29%, against a bar of 9% and 24% for predicting no change"}}, "atoms_in_the_cell": {"Sb": 42, "Se": 28, "Te": 33}, "density_g_per_cm3": 5.721, "youngs_modulus_gpa": 24.941, "mean_coordination": 2.68, "mean_bond_length_angstrom": 2.816, "formation_energy_ev_per_atom": -0.101, "refractive_index": 4.558, "tauc_gap_ev": 0.873, "bulk_modulus_gpa": 19.317, "shear_modulus_gpa": 9.706, "hse06_gap_between_levels_at_gamma_ev": 1.06, "failures": ["It gave no response to a field. Its Born charges missed their sum rule by over 0.1 e an atom, as a stalled run's can, and it is left out."], "structure_from_the_learned_potential": {"cubic_cell_side_angstrom": 14.834, "positions_angstrom": {"Sb": [[3.384, 11.913, 13.892], [8.382, 7.201, 4.943], [7.479, 9.018, 12.214], [11.223, 12.973, 8.882], [0.437, 12.94, 7.496], [11.704, 4.92, 9.496], [0.259, 7.085, 9.812], [10.05, 0.977, 1.532], [2.576, 9.429, 6.531], [3.257, 3.66, 8.899], [6.848, 14.093, 8.525], [13.832, 2.308, 12.073], [11.174, 9.9, 11.353], [7.715, 2.891, 9.071], [0.94, 11.607, 10.793], [5.089, 0.489, 0.224], [10.606, 10.759, 4.75], [8.475, 9.987, 8.322], [1.243, 5.548, 7.565], [6.108, 7.879, 1.69], [5.64, 11.907, 2.752], [5.656, 3.17, 5.807], [2.198, 6.894, 13.807], [0.334, 6.806, 2.608], [10.756, 6.124, 12.97], [9.406, 2.147, 12.503], [5.032, 3.807, 12.606], [11.796, 12.171, 1.113], [10.946, 3.572, 5.429], [14.061, 0.943, 0.719], [12.51, 14.436, 4.532], [13.291, 1.389, 8.258], [2.935, 3.751, 1.446], [8.586, 4.711, 1.866], [0.153, 10.755, 3.849], [4.695, 9.227, 9.198], [2.609, 0.414, 11.31], [10.056, 8.525, 1.284], [5.906, 7.069, 10.776], [0.885, 3.737, 4.847], [3.564, 14.729, 4.122], [7.405, 12.305, 13.84]], "Se": [[5.783, 10.445, 14.609], [4.978, 13.644, 12.71], [11.829, 10.428, 8.894], [7.226, 1.253, 6.64], [9.802, 10.841, 14.544], [11.681, 1.795, 10.724], [8.703, 0.255, 10.007], [10.259, 6.224, 3.249], [13.816, 13.545, 9.728], [3.465, 13.179, 1.929], [3.111, 2.311, 13.612], [7.23, 13.854, 1.12], [12.517, 7.353, 9.061], [7.877, 9.312, 3.251], [1.307, 2.038, 2.767], [5.563, 13.245, 4.988], [8.48, 4.247, 11.336], [3.372, 2.238, 6.566], [13.686, 5.102, 3.939], [1.975, 12.021, 5.129], [3.387, 7.045, 7.33], [12.722, 11.969, 5.835], [13.312, 4.007, 7.625], [8.49, 7.626, 10.173], [6.371, 5.621, 3.043], [4.395, 6.042, 14.818], [0.815, 2.044, 10.122], [12.018, 9.711, 2.82]], "Te": [[0.19, 0.66, 6.05], [0.204, 8.282, 5.324], [5.792, 5.0, 8.188], [10.818, 0.991, 6.69], [11.777, 14.578, 14.168], [14.289, 11.073, 14.644], [6.513, 11.21, 10.271], [9.936, 13.538, 3.231], [0.532, 4.877, 0.216], [0.99, 13.745, 13.104], [12.357, 2.17, 2.655], [2.871, 13.315, 9.004], [3.008, 9.888, 11.944], [13.688, 5.12, 11.671], [11.081, 3.66, 14.314], [12.391, 7.473, 14.798], [6.289, 9.069, 6.788], [5.366, 1.783, 10.446], [6.996, 2.574, 14.433], [8.693, 2.602, 3.852], [1.981, 9.641, 1.695], [9.339, 5.029, 7.218], [8.694, 12.577, 6.927], [8.173, 6.816, 14.243], [2.754, 5.701, 3.707], [13.967, 9.684, 12.236], [4.13, 9.27, 3.467], [5.189, 1.907, 2.925], [10.218, 12.518, 11.472], [10.515, 8.434, 6.378], [0.467, 9.882, 8.443], [2.864, 5.847, 11.246], [14.453, 13.445, 2.276]]}}, "structure_relaxed_by_dft": {"cubic_cell_side_angstrom": 14.96, "positions_angstrom": {"Sb": [[3.374, 11.941, 14.09], [8.543, 7.214, 5.022], [7.694, 9.202, 12.26], [11.396, 12.953, 9.009], [0.413, 13.013, 7.466], [11.786, 4.867, 9.526], [0.166, 7.112, 9.823], [10.247, 0.892, 1.443], [2.526, 9.442, 6.654], [3.156, 3.587, 8.835], [6.948, 14.121, 8.481], [13.704, 2.311, 12.204], [11.225, 10.04, 11.681], [7.71, 2.787, 9.284], [0.898, 11.685, 10.927], [5.211, 0.584, 0.344], [10.801, 10.882, 4.75], [8.562, 10.149, 8.264], [1.26, 5.572, 7.559], [6.277, 8.071, 1.825], [5.708, 12.095, 2.925], [5.797, 3.248, 5.834], [2.23, 6.848, 13.772], [0.3, 6.836, 2.619], [10.833, 6.216, 13.135], [9.218, 2.277, 12.82], [5.012, 3.932, 12.705], [12.053, 12.147, 1.072], [10.944, 3.66, 5.384], [14.24, 0.839, 0.658], [12.659, 14.549, 4.541], [13.294, 1.39, 8.35], [2.993, 3.816, 1.306], [8.702, 4.826, 1.911], [0.192, 10.892, 3.93], [4.788, 9.368, 9.282], [2.468, 0.49, 11.251], [10.275, 8.632, 1.292], [5.997, 7.256, 10.949], [0.98, 3.724, 4.738], [3.462, 14.886, 4.148], [7.207, 12.515, 13.865]], "Se": [[5.773, 10.575, 14.799], [4.982, 13.711, 12.914], [11.87, 10.386, 9.151], [7.311, 1.328, 6.77], [10.059, 10.836, 14.713], [11.623, 1.85, 10.805], [8.815, 0.203, 9.895], [10.442, 6.234, 3.398], [13.836, 13.655, 9.794], [3.568, 13.298, 1.968], [3.185, 2.373, 13.743], [7.366, 14.054, 1.018], [12.654, 7.292, 8.99], [8.05, 9.396, 3.27], [1.337, 2.055, 2.642], [5.487, 13.477, 5.105], [8.567, 4.344, 11.469], [3.444, 2.328, 6.405], [13.846, 5.09, 3.954], [1.998, 12.188, 5.256], [3.385, 7.107, 7.436], [12.855, 12.081, 5.923], [13.427, 3.965, 7.681], [8.525, 7.69, 10.268], [6.485, 5.762, 3.092], [4.393, 6.096, 14.889], [0.618, 2.136, 10.313], [12.279, 9.809, 2.855]], "Te": [[0.182, 0.684, 6.185], [0.175, 8.384, 5.357], [5.703, 4.907, 8.29], [10.895, 1.001, 6.603], [11.945, 14.6, 14.261], [14.607, 11.153, 14.863], [6.608, 11.35, 10.301], [10.124, 13.615, 3.18], [0.545, 4.906, 0.205], [1.091, 13.883, 13.16], [12.548, 2.091, 2.609], [2.807, 13.502, 9.02], [3.015, 9.972, 12.055], [13.703, 5.132, 11.746], [11.033, 3.74, 14.498], [12.581, 7.44, 0.009], [6.372, 8.984, 6.882], [5.521, 1.757, 10.801], [6.997, 2.829, 14.789], [8.806, 2.587, 3.787], [2.071, 9.742, 1.853], [9.323, 5.063, 7.224], [8.613, 12.588, 6.703], [8.289, 7.041, 14.425], [2.757, 5.757, 3.667], [14.066, 9.799, 12.42], [4.234, 9.434, 3.635], [5.203, 1.895, 3.0], [10.245, 12.654, 11.588], [10.622, 8.589, 6.424], [0.401, 9.921, 8.56], [2.89, 5.697, 11.258], [14.706, 13.529, 2.282]]}}, "run_times": ["melt and quench on a learned NEP in LAMMPS, and an anneal on PET-MAD-S 1.6, 6 runs (97 to 103 atoms): 929 to 1,324 s each on 4 vCPUs (AMD EPYC).", "r²SCAN+rVV10 relaxation in VASP, 5 runs (97 to 103 atoms): 851 to 2,120 s each on 16 vCPUs (AMD EPYC, Intel Xeon).", "r²SCAN response to a field in VASP, with no result: 8,933 s on 16 vCPUs (AMD EPYC).", "r²SCAN+rVV10 elastic constants in VASP, 5 runs (97 to 103 atoms): 1,105 to 1,609 s each on 16 vCPUs (AMD EPYC).", "HSE06 levels in VASP, 4 runs (97 to 103 atoms): 206 to 473 s each on 16 vCPUs (AMD EPYC).", "r²SCAN optical spectrum in VASP, 4 runs (97 to 103 atoms): 622 to 1,466 s each on 16 vCPUs (AMD EPYC).", "r²SCAN response to a field in VASP, 3 runs (97 to 103 atoms): 1,177 to 12,314 s each on 16 vCPUs (AMD EPYC, Intel Xeon).", "r²SCAN+rVV10 force constants in VASP (97 atoms): 454 s on 16 vCPUs (Intel Xeon)."]}